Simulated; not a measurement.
{"title": "Selective deposition: AlMe₃ [trimethylaluminium] on a layer of the inhibitor SiMe₂(NMe₂)₂ [bis(dimethylamino)dimethylsilane] on bare Ru(0001)", "layer": {"each_molecule_binds_by": "SiMe₂(NMe₂)₂ → SiC₆H₁₇N₂* + ½ H₂", "molecules_in_the_full_cell": 3, "molecules_per_nm2": 1.9, "note": "The layer is taken as given here, whether or not it would form and last at a process's temperature."}, "notation": "A star marks what is bound to the surface, and an inhibitor's group is written as its formula in square brackets.", "series": [{"series": "Selective deposition: AlMe₃ [trimethylaluminium] on a layer of SiMe₂(NMe₂)₂ [bis(dimethylamino)dimethylsilane] on each surface", "what_changes": "the surface"}, {"series": "Selective deposition: each precursor on a layer of SiMe₂(NMe₂)₂ [bis(dimethylamino)dimethylsilane] on bare Ru(0001)", "what_changes": "the precursor"}, {"series": "Selective deposition: AlMe₃ [trimethylaluminium] on a layer of each inhibitor on bare Ru(0001)", "what_changes": "the inhibitor"}], "method": {"slab": "The slab was cut from the bulk crystal, with 4 atomic layers. The lowest 2 are held at the bulk's places. Its pattern was then repeated in a wider cell. Learned potentials proposed the layer's packing. For this record DFT relaxed all but the 50 held atoms of the slab's 178 (Ru₁₀₀Si₃C₁₈H₅₁N₆), in a periodic cell of 13.49 by 13.49 Å at 120° (1.57 nm²) that is 27.5 Å high. Those atoms and that height are the full layer's.", "dft": "Plane-wave PAW DFT, with a cutoff of 510 eV (around which the plane waves fade out), a 2×2 mesh of k-points shifted from Γ by 0.5 and 0.5 of a step, Gaussian smearing of 0.2 eV and a dipole correction. Each gas is one molecule in a box, at the same cutoff. Structures were converged on r²SCAN+rVV10's own forces, to 0.05 eV/Å, or at worst 0.1, unless a doubt says otherwise, by our optimiser, in which a learned potential only chooses the next point. Each energy is then a single point with a search for lower electronic states, magnetic ones included. The values in optB88-vdW and rev-vdW-DF2 are such single points on r²SCAN+rVV10's structures, and not those methods' own minima or saddles.", "search": "The structures were proposed by the potential PET-MAD (PET-MAD-S 1.6, learned from r²SCAN without spin), with D3(BJ) added. For binding, the whole precursor was dropped on the layer from up to 32 starts, and the lowest were briefly annealed with the layer. A reaction's own start counts as bound too, unless the potential's way in to it has a hump that would hinder it. A lower start behind such a hump is noted, or listed as a reaction if it binds by over 1.8 eV. Each search's energies count from the lowest, in DFT, of a few forms of the layer alone, among them any lower one that it had itself made. These reactions were searched, unless a note says otherwise: the sort that is fastest on the clean face and up to two others, at the roomiest places that the layer leaves, and the likeliest of a few sorts of attack on the inhibitor. For each, the precursor was lowered into the layer from up to 32 starts, held with its bonds half made, and annealed. The lowest structures were climbed to saddles, or scanned along those bonds. Where the top was low, the precursor was also drawn back out by stages, to look for a higher point on its way in. DFT then converged the best path's top and its products, but didn't follow the path between them. A saddle has a negative curvature in DFT along the reacting bonds, and may have soft unstable motions besides. Where none was reached, the top is a structure that springs held, without the springs' energy, which can lie above or below the true saddle. Where the way in has a top too, the values are for the one whose free energy at 500 K is estimated to be higher, and each rate takes whichever is higher by its own method and temperature. A second learned potential also annealed some of the best structures, and its structure is used where DFT found that clearly lower. A lower pose or path, or another reaction altogether, may exist.", "states": "All of these are r²SCAN+rVV10's, unless a key names another method. An atom's number is its place in the cell, and a bonded neighbour is any atom within about 1.3 times the sum of the covalent radii, which at a saddle can be a mere contact. Energies count from the surface before the step, with any arriving gas far away. The dipole is the whole cell's, and is positive where its positive end is on top. The room above a site is the mean distance to the inhibitors' nearest heavy atom from points 1.5, 3 and 4.5 Å above it, each counted up to 6 Å. Positions are those of the precursor and the atoms that hold it, with the vacuum along +z.", "rates": "Rates are by transition-state theory, from each named method's energies on r²SCAN+rVV10's structures, with a value for each temperature. The spread is the range of the methods' logarithms. rev-vdW-DF2 and optB88-vdW are close kin, so their agreement shows little. Gases are ideal, with their translation, rigid rotation, symmetry number and spin. Estimated vibrations come from a rule of ours, which turns a gas's rigid motions into soft vibrations and is fitted to calculated ones, so their prefactors are only typical ones. On 919 calculated states, most of them outside that fit, it misses the free energy's thermal part by 12% on average (about 13-fold in a rate at 280 °C), and by far more with bulky ligands, so it's shifted to match a like calculated state where there is one. For a bulky precursor that is bonded or reacting on an insulator's layer, that shift instead comes from fits of ours to how tightly its structure is held, made on about 4,000 calculated states. With each face left out in turn, they miss those states' thermal part by 5% on average (about threefold in a rate at 250 °C). They're less sure in the most crowded states, and at a top that is no saddle. On a conductor's layer the same fits are used, and are less sure, since they were made on insulators. They're corrected there by half of their mean miss on the clean face, for that precursor or else for others. Every site is taken to cover 0.2 nm², to match the calculated one, to ignore its neighbours and to trap each molecule that strikes it while it's empty. Desorption follows from that by detailed balance. “At once” marks a constant over kT/h, about 10¹³ s⁻¹, where this theory fails and no spread is given. A reaction's rate is how fast an unreacted site is converted for good, if that were its only reaction. A product can fall back until its by-product leaves, or until a further step uses it up, which is assumed to take a second. Only the time that a site spends unreacted is counted, so a rate can exceed that step's. A reaction with no barrier, whose product lies below the bound molecule, is taken straight from the gas, with no wait as that molecule, so its rate is an upper limit. An H atom that splits off an arriving molecule on a metal is assumed not to return. The rate includes the wait for a molecule, so it can't exceed the collisions, and methods that all reach that limit may still differ on the barrier. Tunnelling, other conformers and a weakly bound molecule's free gliding are left out, so the spread isn't the whole error. These are single steps on an ideal face, and not rates of growth."}, "known_errors": ["This method's transition states missed our check against measurements: r²SCAN+rVV10 put 18 of 19, mostly of small molecules on silicon and metals, lower against the gas than experiments do, and was off by 0.38 eV on average (76% of their mean size, or 3.7 decades in a rate at 250 °C), and rev-vdW-DF2 by 0.30 eV (59%). A second check judged r²SCAN+rVV10's mean errors by pass marks that we fixed beforehand. Its measurements are mostly of small molecules, and its desorptions mostly of weakly bound ones, near 200 K. The 55 free-energy barriers to desorption from metals were 22% off, mostly too high, which passes, but is no better than guessing one value for all (rev-vdW-DF2 was 30% off, mostly too low, and misses). Without Au and Ag r²SCAN+rVV10's error is 32%, which would miss. The 31 on bare oxides and graphite were 18% off, which passes (rev-vdW-DF2 was 29% off, and misses). The 20 prefactors of desorption were 1.5 decades off, mostly too high, which only just passes, but is no better than guessing one value for all. The 16 free-energy barriers to a first reaction on metals were 26% off, mostly too low, which misses (rev-vdW-DF2 was 26% off, mostly too low, and misses). The 14 free-energy barriers to a layer's decomposition on metals were 51% off, mostly too high, which misses, and is no better than guessing one value for all (rev-vdW-DF2 was 50% off, and misses). The worst was four times too high, in a perfect layer that left its fragments no free site, and 3 more layers gave no value. The 10 chances that a precursor reacts at a collision were 4.2 decades off, too high in 8, which misses, and is no better than guessing one value for all (rev-vdW-DF2 was 4.0 decades off, too high in 8, and misses). About half of those references are our estimates from the dose that saturates a face, whereas the calculation is for its best site. The 12 chances that H₂ or CH₄ reacts at a collision with a metal were 1.6 decades off, too high in 12, which passes (rev-vdW-DF2 was 1.0 decades off, too high in 10, and passes). The 43 full layers' densities were 27% off, which misses. On metals the outcome was right for 42 of 43 molecules that react on heating, and 18 of 27 that leave whole, which misses. Another 5 of its slowest cases hadn't ended. No rate was checked for a precursor of Mo, Ru or Hf, on a native oxide, or for any precursor on a layer.", "The layer is one packing in a small periodic cell, on an ideal slab, and a missing molecule repeats in every cell. A real layer has a range of gaps, and boundaries and dirt, and can spread aside to make room. A co-reactant can also change it, as by hydrolysing a silane's remaining ligands. So these numbers don't say whether a real film grows. No barrier in a layer has been checked against a measurement.", "Forty cases on layers were searched again, from another seed and with twice the effort. In r²SCAN+rVV10, 76 bound states moved by 0.06 eV on average (5% of the binding), and three were lower by 0.2 to 0.9 eV. 126 reactions' tops moved by 0.15 eV (13% of their mean distance from the gas's level): 12 were lower by 0.2 to 1.3 eV, and 14 higher by 0.2 to 1.0. So the fastest rate at 250 °C moved over a hundredfold on 17 of 75 faces. Both searches share their potentials and their rules for sites, and can miss the same path.", "Outside the rates, energies are electronic ones, extrapolated to no smearing, with no zero-point, thermal or entropy terms and no spin–orbit coupling. They hold for this slab and coverage, and the slab's size wasn't varied for this case.", "These are calculated steps on ideal slabs, and no forecast of whether or where a film grows, even where the methods agree. A rule that we built on such steps called 22 of 50 published cases of selective deposition rightly (44%), where always saying “no selectivity” gets 25."], "on_the_full_layer": {"the_layer_alone": {"room_above_the_roomiest_site_Å": 2.3, "work_function_eV": 2.97, "dipole_e_Å": 1.9}, "binding": {"value": {"quantity": "adsorption energy of the whole precursor, which is negative where it binds", "eV": {"r²SCAN+rVV10": -1.13, "optB88-vdW": -1.08, "rev-vdW-DF2": -0.93}, "agreement": "The slab's 3 methods with dispersion agree on the sign, and span 0.20 eV, or 18% of r²SCAN+rVV10's value."}, "held_by": "bonding of its Al to an inhibitor's N", "shortest_distances_Å": {"its Al to an inhibitor's N": 2.08}, "height_of_its_Al_above_the_undisturbed_layer's_highest_heavy_atom_Å": 1.1, "bader_charge_of_the_bound_molecule_e": -0.01}, "reactions": [{"sort": "scission of its Al–Me bond", "equation": "AlMe₃ → AlMe₂* + Me*"}, {"sort": "scission of one of its C–H bonds", "equation": "AlMe₃ → C₃H₈Al* + H*, by C–H scission, where the product has changes beyond this equation (1 CH₂ parted from the Al)", "outcome": "DFT converged a saddle.", "doubts": ["Some of these results are doubtful; see the notes after them."], "values": [{"quantity": "energy of the saddle, from the layer and the gas apart", "eV": {"r²SCAN+rVV10": -0.97, "optB88-vdW": -0.34, "rev-vdW-DF2": -0.54}, "agreement": "The slab's 3 methods with dispersion agree on the sign, and span 0.63 eV, or 65% of r²SCAN+rVV10's value."}, {"quantity": "barrier, from the bound precursor to the saddle", "eV": {"r²SCAN+rVV10": 0.16, "optB88-vdW": 0.74, "rev-vdW-DF2": 0.39}, "agreement": "The slab's 3 methods with dispersion span 0.58 eV, or 362% of r²SCAN+rVV10's value."}, {"quantity": "that top less the same reaction's on the clean face, each from its own reactants apart, in its own cell and at its own best site, which needn't be the same one", "eV": {"r²SCAN+rVV10": 0.75, "optB88-vdW": 0.76, "rev-vdW-DF2": 0.75}, "agreement": "The slab's 3 methods with dispersion agree on the sign, and span 0.01 eV, or 1% of r²SCAN+rVV10's value."}, {"quantity": "reaction energy with all the products on the surface, from the layer and the gas apart", "eV": {"r²SCAN+rVV10": -1.66, "optB88-vdW": -0.97, "rev-vdW-DF2": -1.2}, "agreement": "The slab's 3 methods with dispersion agree on the sign, and span 0.69 eV, or 42% of r²SCAN+rVV10's value."}], "states": [{"state": "the reaction's top", "energy_eV": -0.97, "lengths_Å": {"C184–H185": 1.51, "H185–Ru79": 1.62, "C184–Ru80": 3.39}, "height_of_its_Al_above_the_undisturbed_layer's_highest_heavy_atom_Å": -3.4, "bonded_neighbours_Å": {"Ru79": "H185 1.62, C184 2.13, 9 Ru at 2.61 to 2.76", "Ru80": "9 Ru at 2.54 to 2.71", "C184": "H187 1.10, H186 1.20, Ru100 2.08, Ru79 2.13, Ru99 2.26", "H185": "Ru79 1.62"}, "bader_charges_e": {"Ru79": 0.08, "Ru80": -0.04, "C184": -0.48, "H185": -0.05}, "work_function_eV": 2.91, "dipole_e_Å": 1.93}, {"state": "the products on the surface", "energy_eV": -1.66, "lengths_Å": {"C184–H185": 2.65, "H185–Ru79": 1.98, "C184–Ru80": 2.05}, "height_of_its_Al_above_the_undisturbed_layer's_highest_heavy_atom_Å": -3.4, "bonded_neighbours_Å": {"Ru79": "H185 1.98, 9 Ru at 2.56 to 2.72", "Ru80": "C184 2.05, 9 Ru at 2.59 to 2.77", "C184": "H186 1.10, H187 1.20, Ru80 2.05, Ru100 2.05, Ru96 2.18", "H185": "Ru100 1.78, Ru99 1.92, Ru79 1.98"}, "bader_charges_e": {"Ru79": 0.03, "Ru80": 0.11, "C184": -0.53, "H185": -0.26}, "work_function_eV": 2.92, "dipole_e_Å": 1.93}], "positions_Å": {"the reaction's top": "Ru79 4.03 0.79 12.34; Ru80 1.33 0.77 12.26; Ru91 1.35 -3.88 12.28; Ru95 4.08 -3.95 12.39; Ru99 5.39 -1.53 12.30; Ru100 2.70 -1.51 12.36; Al179 2.63 -3.02 14.31; C180 2.02 -2.57 16.16; H181 2.37 -3.29 16.91; H182 0.94 -2.52 16.24; H183 2.40 -1.59 16.46; C184 3.94 -0.73 13.83; H185 4.03 0.77 13.97; H186 5.04 -1.14 14.06; H187 3.63 -0.69 14.89; C188 4.39 -4.08 14.73; H189 3.91 -4.81 15.39; H190 5.29 -4.58 14.32; H191 4.80 -3.26 15.32"}, "notes_on_the_results": {"doubts": ["Its saddle wasn't followed down to the reactants and the products.", "The search moved inhibitors by up to 2.6 Å across the face, and the energies include that. No barrier to those moves was calculated, so the layer may block more than this shows.", "Bonds that the equation doesn't show have changed in the reaction's top (Al179–C184 parted), and its energy includes that.", "Bonds that the equation doesn't show have changed in the products on the surface (Al179–C184 parted), and its energy includes that."]}}, {"sort": "an attack at the N that anchors the inhibitor, with a ligand going to the face's Ru", "equation": "[C₆H₁₇N₂Si]* + AlMe₃ → Me* + [C₆H₁₇N₂Si]AlMe₂*", "outcome": "Its products didn't keep their bonds as DFT relaxed them."}], "rates": {"celsius": [150, 250, 350], "gas_pressure_Pa": 10, "log10_collisions_with_a_site_per_second": [4.5, 4.4, 4.4], "the_whole_molecule": {"vibrations": "estimated", "entropy_of_adsorption_J_per_mol_K_at_250_C_and_1_bar": -194, "desorption": {"log10_prefactor_per_second_at_250_C": 18.3, "arrhenius_activation_energy_eV_at_250_C": {"r²SCAN+rVV10": 1.05, "rev-vdW-DF2": 0.85, "optB88-vdW": 0.99}, "log10_rate_constant_per_second": {"r²SCAN+rVV10": [5.8, 8.2, 9.8], "rev-vdW-DF2": [8.2, 10.1, 11.4], "optB88-vdW": [6.5, 8.7, 10.3], "spread": [2.4, 1.9, 1.6]}}, "log10_share_of_sites_taken_if_it_did_not_react": {"r²SCAN+rVV10": [-1.4, -3.8, -5.4], "rev-vdW-DF2": [-3.7, -5.7, -7.0], "optB88-vdW": [-2.0, -4.3, -5.9], "spread": [2.3, 1.9, 1.6]}}, "reactions": [{"equation": "AlMe₃ → AlMe₂* + Me*"}, {"equation": "AlMe₃ → C₃H₈Al* + H*, by C–H scission, where the product has changes beyond this equation (1 CH₂ parted from the Al)", "note": "By r²SCAN+rVV10 at 150 °C its H could return within a second, so its rate holds only if that H is carried off.", "vibrations": "estimated", "over_its_transition_state_from_the_bound_molecule": {"log10_prefactor_per_second_at_250_C": 10.6, "arrhenius_activation_energy_eV_at_250_C": {"r²SCAN+rVV10": 0.02, "rev-vdW-DF2": 0.26, "optB88-vdW": 0.6}, "log10_rate_constant_per_second": {"r²SCAN+rVV10": [10.3, 10.4, 10.4], "rev-vdW-DF2": [7.6, 8.2, 8.6], "optB88-vdW": [3.5, 4.8, 5.8], "spread": [6.8, 5.6, 4.6]}}, "log10_reverse_rate_constant_per_second": {"r²SCAN+rVV10": [5.2, 6.7, 7.8], "rev-vdW-DF2": [5.5, 7.0, 8.0], "optB88-vdW": [5.8, 7.2, 8.2], "spread": [0.6, 0.5, 0.4]}, "log10_chance_that_a_colliding_molecule_reacts_before_it_leaves": {"r²SCAN+rVV10": [0.0, 0.0, -0.1], "rev-vdW-DF2": [-0.7, -2.0, -2.9], "optB88-vdW": [-3.0, -3.9, -4.5], "spread": [3.0, 3.9, 4.4]}, "log10_rate_per_site_per_second_if_it_were_the_only_reaction": {"r²SCAN+rVV10": [4.5, 4.4, 4.3], "rev-vdW-DF2": [3.8, 2.4, 1.5], "optB88-vdW": [1.5, 0.5, -0.1], "spread": [3.0, 3.9, 4.4]}}]}}, "on_the_layer_with_one_molecule_missing": {"the_layer_alone": {"room_above_the_roomiest_site_Å": 4.1, "work_function_eV": 3.05, "dipole_e_Å": 1.83}, "binding": {"value": {"quantity": "adsorption energy of the whole precursor, which is negative where it binds", "eV": {"r²SCAN+rVV10": -2.0, "optB88-vdW": -1.61, "rev-vdW-DF2": -1.63}, "agreement": "The slab's 3 methods with dispersion agree on the sign, and span 0.39 eV, or 19% of r²SCAN+rVV10's value."}, "held_by": "bonding of its Al to the face's Ru and bonding of its C to the face's Ru", "shortest_distances_Å": {"its Al to the face's Ru": 2.5}, "height_of_its_Al_above_the_undisturbed_layer's_highest_heavy_atom_Å": -2.7, "bader_charge_of_the_bound_molecule_e": 0.26}, "reactions": [{"sort": "scission of its Al–Me bond", "equation": "AlMe₃ → AlMe₂* + Me*", "outcome": "DFT converged a saddle. On the way in between the inhibitors, the potential found no hump that lay above both its own top of the reaction and a level 1.1 eV under the gas. That top lies below the bound precursor, so no barrier from there was found.", "doubts": ["Some of these results are doubtful; see the notes after them."], "values": [{"quantity": "energy of the saddle, from the layer and the gas apart", "eV": {"r²SCAN+rVV10": -2.25, "optB88-vdW": -1.79, "rev-vdW-DF2": -1.9}, "agreement": "The slab's 3 methods with dispersion agree on the sign, and span 0.46 eV, or 20% of r²SCAN+rVV10's value."}, {"quantity": "reaction energy with all the products on the surface, from the layer and the gas apart", "eV": {"r²SCAN+rVV10": -2.43, "optB88-vdW": -1.96, "rev-vdW-DF2": -2.07}, "agreement": "The slab's 3 methods with dispersion agree on the sign, and span 0.47 eV, or 19% of r²SCAN+rVV10's value."}], "states": [{"state": "the reaction's top", "energy_eV": -2.25, "lengths_Å": {"Al153–C154": 3.72, "Al153–Ru99": 2.64, "C154–Ru94": 2.3}, "height_of_its_Al_above_the_undisturbed_layer's_highest_heavy_atom_Å": -2.7, "bonded_neighbours_Å": {"Ru94": "C154 2.30, 9 Ru at 2.61 to 2.75", "Ru99": "C162 2.52, 9 Ru at 2.62 to 2.78, Al153 2.64", "Al153": "C158 1.98, C162 2.04, Ru95 2.41, Ru99 2.64, Ru100 3.07", "C154": "H155 1.11, H156 1.12, H157 1.12, Ru93 2.27, Ru98 2.30, Ru94 2.30"}, "bader_charges_e": {"Ru94": 0.03, "Ru99": -0.06, "Al153": 2.12, "C154": -0.42}, "work_function_eV": 3.04, "dipole_e_Å": 1.83}, {"state": "the products on the surface", "energy_eV": -2.43, "lengths_Å": {"Al153–C154": 4.35, "Al153–Ru99": 2.62, "C154–Ru94": 2.3}, "height_of_its_Al_above_the_undisturbed_layer's_highest_heavy_atom_Å": -2.7, "bonded_neighbours_Å": {"Ru94": "C154 2.30, 9 Ru at 2.59 to 2.74", "Ru99": "C162 2.42, Al153 2.62, 9 Ru at 2.65 to 2.75", "Al153": "C158 1.98, C162 2.10, Ru100 2.53, Ru95 2.53, Ru99 2.62", "C154": "H155 1.11, H157 1.11, H156 1.12, Ru93 2.27, Ru94 2.30, Ru98 2.31"}, "bader_charges_e": {"Ru94": 0.07, "Ru99": -0.03, "Al153": 2.12, "C154": -0.41}, "work_function_eV": 3.06, "dipole_e_Å": 1.82}], "notes_on_the_results": {"doubts": ["Its saddle wasn't followed down to the reactants and the products."]}}, {"sort": "the reaction of a pose as DFT relaxed it", "equation": "AlMe₃ → its products* (Al–C parted)", "outcome": "A pose that the learned potential had reached from the gas, with springs keeping the precursor whole, reacted as DFT relaxed it. No barrier before that pose was searched for.", "values": [{"quantity": "reaction energy with all the products on the surface, from the layer and the gas apart", "eV": {"r²SCAN+rVV10": -2.27, "optB88-vdW": -1.81, "rev-vdW-DF2": -1.89}, "agreement": "The slab's 3 methods with dispersion agree on the sign, and span 0.46 eV, or 20% of r²SCAN+rVV10's value."}], "states": [{"state": "the products on the surface", "energy_eV": -2.27, "height_of_its_Al_above_the_undisturbed_layer's_highest_heavy_atom_Å": -2.7, "bonded_neighbours_Å": {"Al153": "C154 1.98, C158 2.07, Ru95 2.46, Ru94 2.61, Ru99 2.63"}, "bader_charges_e": {"Al153": 2.17}, "work_function_eV": 3.06, "dipole_e_Å": 1.81}], "positions_Å": {"the products on the surface": "Ru93 2.67 7.82 12.31; Ru94 0.07 7.77 12.41; Ru95 -2.77 7.75 12.29; Ru99 -1.35 10.14 12.39; Al153 -1.57 8.39 14.34; C154 -1.74 7.59 16.14; H155 -2.47 8.16 16.73; H156 -0.80 7.61 16.70; H157 -2.09 6.56 16.11; C158 -1.32 10.40 14.80; H159 -2.24 10.51 15.39; H160 -1.16 11.36 14.30; H161 -0.46 10.27 15.47; C162 1.25 7.98 14.22; H163 2.40 7.90 14.19; H164 1.14 8.95 14.73; H165 1.03 7.20 14.96"}}], "not_searched": ["No further reaction was searched, since in the learned potential the precursor reacts freely with the face itself."], "rates": {"celsius": [150, 250, 350], "gas_pressure_Pa": 10, "log10_collisions_with_a_site_per_second": [4.5, 4.4, 4.4], "the_whole_molecule": {"vibrations": "estimated", "entropy_of_adsorption_J_per_mol_K_at_250_C_and_1_bar": -211, "desorption": {"log10_prefactor_per_second_at_250_C": 19.2, "arrhenius_activation_energy_eV_at_250_C": {"r²SCAN+rVV10": 1.93, "rev-vdW-DF2": 1.56, "optB88-vdW": 1.54}, "log10_rate_constant_per_second": {"r²SCAN+rVV10": [-3.8, 0.6, 3.6], "rev-vdW-DF2": [0.6, 4.2, 6.6], "optB88-vdW": [0.9, 4.4, 6.8], "spread": [4.7, 3.8, 3.2]}}, "log10_share_of_sites_taken_if_it_did_not_react": {"r²SCAN+rVV10": [0.0, 0.0, -0.1], "rev-vdW-DF2": [0.0, -0.2, -2.2], "optB88-vdW": [0.0, -0.3, -2.4], "spread": [0.0, 0.3, 2.3]}}, "reactions": [{"equation": "AlMe₃ → AlMe₂* + Me*", "note": "By r²SCAN+rVV10 at 250 °C its product mostly falls back, so its rate rests on the assumed further step, and would be higher if that is quicker, as when its parts move apart on the metal or one of them desorbs.", "vibrations": "estimated", "over_its_transition_state_from_the_bound_molecule": {"log10_rate_constant_per_second": {"r²SCAN+rVV10": ["at once", "at once", "at once"], "rev-vdW-DF2": ["at once", "at once", "at once"], "optB88-vdW": ["at once", "at once", "at once"]}}, "log10_reverse_rate_constant_per_second": {"r²SCAN+rVV10": [11.0, 11.3, 11.6], "rev-vdW-DF2": [11.0, 11.3, 11.6], "optB88-vdW": [11.0, 11.3, 11.6], "spread": [0.0, 0.0, 0.0]}, "log10_rate_of_first_reaching_its_product_per_site_per_second": {"r²SCAN+rVV10": [4.5, 4.4, 4.4], "rev-vdW-DF2": [4.5, 4.4, 4.4], "optB88-vdW": [4.5, 4.4, 4.4], "spread": [0.0, 0.0, 0.0]}, "log10_rate_per_site_per_second_if_it_were_the_only_reaction": {"r²SCAN+rVV10": [4.3, 3.8, 3.2], "rev-vdW-DF2": [4.4, 3.8, 1.2], "optB88-vdW": [3.9, 2.9, 0.3], "spread": [0.5, 0.9, 2.9]}}, {"equation": "AlMe₃ → its products* (Al–C parted)", "note": "No barrier was found on the path to its product. By r²SCAN+rVV10 at 350 °C its product mostly falls back, so its rate rests on the assumed further step, and would be higher if that is quicker.", "vibrations": "estimated", "log10_rate_of_first_reaching_its_product_per_site_per_second": {"r²SCAN+rVV10": [4.5, 4.4, 4.4], "rev-vdW-DF2": [4.5, 4.4, 4.4], "optB88-vdW": [4.5, 4.4, 4.4], "spread": [0.0, 0.0, 0.0]}, "log10_rate_per_site_per_second_if_it_were_the_only_reaction": {"r²SCAN+rVV10": [4.5, 4.4, 3.1], "rev-vdW-DF2": [4.5, 2.8, 0.0], "optB88-vdW": [4.5, 2.1, -0.7], "spread": [0.0, 2.3, 3.8]}}]}}, "run_times": ["annealing of the layer with the learned potential PET-MAD and D3(BJ), 2 runs (152 to 178 atoms): 376 to 826 s each on 16 vCPUs (AMD EPYC).", "search for the precursor's poses on the layer with the learned potential PET-MAD and D3(BJ), 2 runs (165 to 191 atoms): 1,010 to 1,418 s each on 16 vCPUs (AMD EPYC).", "search for the precursor's reaction in the layer with the learned potential PET-MAD and D3(BJ), 4 runs (165 to 191 atoms): 2,645 to 5,546 s each on 16 vCPUs (AMD EPYC).", "r²SCAN+rVV10 relaxation of a molecule in the DFT code, with the learned potential PET-MAD choosing the steps (13 atoms): 24 s on 8 vCPUs (AMD EPYC).", "r²SCAN+rVV10 single point of a molecule in the DFT code, with a search for lower electronic states (13 atoms): 30 s on 8 vCPUs (AMD EPYC).", "r²SCAN+rVV10 relaxation, with the learned potential PET-MAD choosing the steps, 16 runs (152 to 191 atoms): 105 to 1,497 s each on 16 vCPUs (AMD EPYC, Intel Xeon).", "anneals by molecular dynamics, and relaxations with a learned potential, and not DFT, 7 runs (165 to 191 atoms): 115 to 229 s each on one shared H100.", "r²SCAN+rVV10 single point, with a search for lower electronic states, 13 runs (152 to 191 atoms): 1,504 to 4,886 s each on 16 vCPUs (AMD EPYC, Intel Xeon).", "r²SCAN+rVV10 held relaxation, with the learned potential PET-MAD choosing the steps, 3 runs (191 atoms): 482 to 560 s each on 16 vCPUs (AMD EPYC, Intel Xeon).", "r²SCAN+rVV10 search for a saddle in the DFT code, with the learned potential PET-MAD choosing the steps, 2 runs (165 to 191 atoms): 2,115 to 2,717 s each on 16 vCPUs (AMD EPYC, Intel Xeon).", "rev-vdW-DF2 single point, with a search for lower electronic states, 13 runs (152 to 191 atoms): 549 to 3,606 s each on 16 vCPUs (AMD EPYC, Intel Xeon).", "optB88-vdW single point, with a search for lower electronic states, 13 runs (152 to 191 atoms): 586 to 2,520 s each on 16 vCPUs (AMD EPYC, Intel Xeon).", "rev-vdW-DF2 single point of a molecule in the DFT code, with a search for lower electronic states (13 atoms): 16 s on 8 vCPUs (AMD EPYC).", "optB88-vdW single point of a molecule in the DFT code, with a search for lower electronic states (13 atoms): 21 s on 8 vCPUs (AMD EPYC)."]}